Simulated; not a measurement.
{"formula": "Tl2BiNpS4", "space_group": "P2/m", "property": "orbital make-up of the electronic states", "method": {"name": "r²SCAN+rVV10, with Löwdin's projections of the states", "program": "our DFT code", "known_error": "In our tests on 61 crystals, our DFT code and VASP agreed within 0.05 eV on a centre and 1 point on a share nine times in ten, but another choice of orbitals often changes a share by 10 to 60% of itself, and typically moves a centre by 0.1 eV, or by 0.3 for an early metal's d and 0.7 for a metal's p."}, "notes": ["Our DFT code projects the states on free atoms' orbitals, made orthogonal by Löwdin's method, and our own script averages over energy, so counts and shares are approximate.", "A shell's centre is the mean energy of the middle 80% of its filled states, over all its element's atoms, and its marks are the means around their 10% and 90% points. Its count includes its share of the bonds, so a formally empty shell has one too.", "Energies are from the valence-band top, and states are counted down to −12 eV, or −17 for Tl 6s, Tl 6p, Bi 6s, Bi 6p, Np 6d and S 3p. A shell may have gaps between its marks, so its centre is a mean and needn't be a level. Weight in a distant band can pull a mark far out, and the centre too.", "In reality the 5f states of Np are much changed by spin–orbit coupling and by correlation, which are left out, so their figures are only a rough guide.", "The shares of the highest filled and the lowest empty state are means over any states that are degenerate with them. Those within 0.3 eV can differ, since a flatter band nearby can outweigh that state.", "The rest of the states lies in shells that aren't named, such as most elements' outer s, or in no orbital, as between the atoms. Most metals' empty p shells aren't projected on, so their neighbours' counts and shares take in part of that weight.", "The d shell of Np is wide enough to take in part of the neighbours' states, so its weight in the filled states can be too high.", "These states are calculated without spin–orbit coupling, which would split Bi 6p and Tl 6p, and could mix or swap the make-up of the band edges.", "The remaining notes are on the crystal's structure and ground state.", "A partly filled 5f shell has several states in r²SCAN, and a calculation can end in one that is up to 0.1 eV per atom above the lowest, with another gap and another ranking of the magnetic orders.", "The ground state's moments on neptunium are the spins alone, without the orbital moments that spin–orbit coupling brings. The real moments on neptunium, and their order, may be quite different, or they may vanish.", "r²SCAN puts the filled 5f levels of neptunium too high and the empty ones too low, so the real gap may be much wider than r²SCAN's. The ground state leaves out spin–orbit coupling, which may narrow or close its gap.", "r²SCAN+rVV10 can choose the wrong magnetic order, or give one to a crystal that really has none."], "caution": "The crystal's structure or ground state is in some doubt; see the notes after the results.", "values": {"filled_shells": {"Tl 6s": {"electrons_per_atom": 1.9, "centre_eV": -5.35, "lower_mark_eV": -6.8, "upper_mark_eV": -2.0}, "Tl 6p": {"electrons_per_atom": 0.9, "centre_eV": null, "lower_mark_eV": null, "upper_mark_eV": -2.5}, "Bi 6s": {"electrons_per_atom": 2.0, "centre_eV": -11.06, "lower_mark_eV": -14.5, "upper_mark_eV": -3.7}, "Bi 6p": {"electrons_per_atom": 2.1, "centre_eV": null, "lower_mark_eV": null, "upper_mark_eV": -3.3}, "Np 6d": {"electrons_per_atom": 1.9, "centre_eV": null, "lower_mark_eV": null, "upper_mark_eV": -2.1}, "Np 5f": {"electrons_per_atom": 4.2, "centre_eV": -0.59, "lower_mark_eV": -2.1, "upper_mark_eV": -0.3}, "S 3p": {"electrons_per_atom": 4.6, "centre_eV": -3.37, "lower_mark_eV": -5.6, "upper_mark_eV": -2.0}}, "shares_within_0.3_eV_of_the_valence_band_top_percent": {"Np 5f": 81, "S 3p": 11, "Np 6d": 3, "Tl 6p": 2, "Bi 6p": 1, "the rest": 2}, "shares_within_0.3_eV_of_the_conduction_band_bottom_percent": {"Tl 6p": 44, "Bi 6p": 22, "Np 5f": 9, "S 3p": 8, "Tl 6s": 1, "Np 6d": 1, "the rest": 15}, "shares_of_the_highest_filled_state_percent": {"Np 5f": 81, "S 3p": 16, "Tl 6p": 1, "Bi 6p": 1, "the rest": 1}, "shares_of_the_lowest_empty_state_percent": {"Tl 6p": 50, "Bi 6p": 20, "Np 5f": 8, "S 3p": 6, "the rest": 16}}, "structure": {"cell": {"a": 7.123, "b": 4.109, "c": 7.76, "beta": 107.85}, "sites": [["Tl", "1a", 0, 0, 0], ["Tl", "1e", 0.5, 0.5, 0], ["Bi", "1f", 0, 0.5, 0.5], ["Np", "1g", 0.5, 0, 0.5], ["S", "2m", 0.2389, 0, 0.7093], ["S", "2n", 0.2672, 0.5, 0.2938]], "relaxed_in": "r²SCAN+rVV10", "starting_structure": "a calculated one from the Alexandria database"}, "ground_state": {"method": "r²SCAN+rVV10", "program": "our DFT code", "energy_above_hull_meV_per_atom": null, "magnetic_order": "antiferromagnetic"}, "notes_on_the_results": {"notes": ["Part of Tl 6p lies far down, among the s bands, which pull its lower mark down to −13.5 eV, and can pull its centre too, which comes out at −5.51 eV, so neither is given as a value.", "Part of Bi 6p lies far down, among the s bands, which pull its lower mark down to −12.4 eV, and can pull its centre too, which comes out at −5.34 eV, so neither is given as a value.", "Part of Np 6d lies far down, among the s bands, which pull its lower mark down to −13.4 eV, and can pull its centre too, which comes out at −5.29 eV, so neither is given as a value.", "The remaining notes are on the crystal's structure and ground state.", "An order of the f orbitals strains the crystal by up to 0.6%, which is averaged out in the structure that is given.", "The f electrons can settle in several states here, and a plain start needn't reach the lowest. So after a first relaxation and search of the magnetic orders, our DFT code searched for it, on coarse settings and with no symmetry imposed. The r²SCAN+rVV10 structure and order were then found again, starting from that search's orbitals, which may have less symmetry than the structure that is given. A lower state may still exist, as in a larger cell. The crystal isn't compared with competing phases, since their orbitals weren't searched in that way. The ground state wasn't run with spin–orbit coupling, since such a run can't be started from chosen orbitals here."]}, "run_times": {"this_property": ["Our DFT code, r²SCAN+rVV10 single point with density of states (16 atoms, 84 k-points, 448-point k-mesh for the density of states, spin-polarised): 4.8 min on 16 vCPUs (Intel Xeon)."]}}